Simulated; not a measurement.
{"material": "amorphous Sn₈₀Al₂₀ oxide", "nominal_atomic_percent": {"Al": 6.9, "O": 65.52, "Sn": 27.59}, "how_its_cells_were_made": "The learned potential PET-MAD-S 1.6 cooled 6 melts of about 100 atoms (starting temperature 3300 to 3600 K) at 73 to 80 K/ps, with its pressure corrected to DFT's, to 45% of their starting temperature, and then to 300 K in a few ps. VASP, in r²SCAN+rVV10 without spin, then relaxed each glass's atoms and volume at 0 K. Springs kept the hot anions from pairing. So fast a quench leaves more disorder than a real glass has, and the composition may really crystallise or unmix.", "cell": "Number 3 of 6. One cell's values scatter about the glass's.", "atoms_in_the_cell": {"Al": 6, "O": 65, "Sn": 28}, "structure": {"method": "A learned potential's quench, last relaxed in r²SCAN+rVV10 by our DFT code.", "cubic_cell_side_angstrom": 10.659, "positions_angstrom": {"Al": [[5.39, 9.74, 3.75], [5.54, 3.69, 3.65], [8.15, 1.38, 3.1], [0.33, 4.86, 4.57], [9.33, 3.89, 1.69], [2.82, 5.23, 2.92]], "O": [[4.08, 3.97, 7.2], [8.98, 10.37, 8.37], [1.44, 3.9, 3.56], [8.06, 7.19, 2.64], [5.39, 0.8, 1.44], [9.03, 9.11, 5.35], [3.64, 9.37, 7.68], [10.6, 2.47, 1.78], [7.14, 3.35, 9.37], [3.64, 1.22, 7.51], [9.46, 4.74, 3.42], [8.1, 6.43, 5.55], [6.12, 9.55, 9.68], [2.19, 6.76, 7.87], [2.78, 4.57, 1.25], [10.34, 0.39, 0.07], [4.67, 1.91, 9.85], [4.98, 2.58, 5.04], [6.79, 0.3, 3.87], [1.57, 4.27, 9.29], [4.31, 4.57, 9.6], [0.16, 4.67, 0.84], [8.0, 6.91, 9.19], [7.38, 1.07, 10.28], [8.37, 4.86, 0.48], [0.78, 0.2, 6.84], [7.84, 3.79, 6.97], [3.64, 9.78, 3.09], [10.19, 7.36, 0.3], [9.96, 2.22, 8.51], [2.47, 1.76, 1.92], [0.74, 10.5, 3.93], [2.25, 6.93, 10.63], [3.91, 4.46, 4.03], [4.45, 7.24, 9.4], [6.4, 5.26, 4.03], [5.42, 3.69, 1.85], [4.77, 10.46, 5.34], [1.87, 1.75, 9.82], [8.28, 8.85, 0.16], [6.19, 5.84, 7.58], [2.38, 1.59, 4.86], [6.23, 1.02, 7.63], [4.2, 6.71, 6.15], [9.67, 1.62, 4.1], [4.1, 6.48, 2.27], [8.58, 10.52, 2.11], [1.81, 2.73, 7.15], [2.15, 8.84, 5.35], [10.51, 8.27, 2.81], [6.73, 8.75, 7.05], [5.79, 8.07, 4.38], [7.24, 2.77, 4.22], [2.15, 6.76, 3.7], [0.09, 6.58, 5.16], [8.01, 2.61, 1.79], [1.77, 4.93, 5.87], [5.91, 8.94, 2.13], [0.91, 9.13, 9.09], [8.31, 1.17, 6.3], [10.09, 3.88, 5.75], [3.56, 9.96, 10.23], [6.2, 6.47, 0.78], [9.92, 5.28, 8.52], [1.64, 9.56, 1.44]], "Sn": [[7.74, 8.86, 8.71], [8.0, 1.65, 8.36], [4.16, 5.94, 0.37], [0.33, 0.37, 8.89], [2.71, 8.37, 9.2], [6.31, 1.22, 5.6], [9.27, 7.53, 4.23], [7.81, 5.02, 8.53], [0.25, 3.79, 7.58], [4.2, 5.81, 7.97], [3.11, 3.36, 5.53], [6.92, 10.17, 0.91], [2.86, 10.61, 6.14], [6.31, 2.6, 0.49], [1.8, 8.79, 3.3], [6.24, 7.15, 6.05], [8.16, 4.37, 5.03], [1.48, 3.12, 0.63], [10.19, 9.42, 1.11], [4.8, 0.11, 8.76], [8.23, 6.8, 0.6], [2.14, 6.9, 5.81], [6.02, 6.9, 2.76], [0.6, 5.95, 10.06], [0.97, 1.8, 3.38], [3.25, 2.86, 8.7], [9.91, 0.16, 5.5], [3.42, 0.12, 1.35]]}}, "density": {"method": "The volume that VASP's r²SCAN+rVV10 gave after the learned potential's quench.", "known_error": "It was 4% from the measured density (root mean square) in 45 oxide glasses and dense films.", "g_per_cm3": 6.21}, "thermal_conductivity": {"method": "Calculated by the harmonic theory of Allen and Feldman, in r²SCAN+rVV10 without spin, by our plane-wave PAW DFT code. That relaxed the cell's atoms again at its volume, to 0.003 eV/Å, and found its force constants by perturbation theory, at 500 eV and Γ. They were interpolated to 4×4×4 wavevectors, with the long-ranged forces of the Born charges. A mode's diffusivity sums its couplings to the others by the heat flux, and we gave that sum's delta function a Gaussian's standard deviation of 1.2 meV, which is four spacings of the lower half of the modes. The modes have Bose–Einstein statistics, and the structure is frozen at every temperature. Anharmonicity, the long free paths of sound waves, any electrons' heat and a film's interfaces are left out.", "known_error": "It usually reads low, and it failed its check on films. For about 55 bulk oxide glasses at room temperature, it gave a median 0.8 of the measured value, and 0.65 to 1.1 for eight in ten. About a quarter of those were measured as diffusivities, which we multiplied by our own heat capacities. For 19 oxide and nitride films the median was 0.8 too, but that range was 0.5 to 1.6, and it predicted the changes between one laboratory's films no better than assuming none. In–Zn and In–Ga–Zn oxides read 0.45 to 0.75, and no oxide of Hf or Zr could be checked. Other temperatures are nearly unchecked, and the cold values can be much lower still, as Si₃N₄'s was at 100 K.", "at_300_k_w_per_m_k": 0.856, "along_x_y_and_z_at_300_k_w_per_m_k": [0.871, 0.815, 0.882], "by_temperature_w_per_m_k": {"100 K": 0.424, "150 K": 0.586, "200 K": 0.705, "250 K": 0.793, "300 K": 0.856, "400 K": 0.935, "500 K": 0.98, "600 K": 1.01}}, "dielectric_response": {"method": "Perturbation theory in r²SCAN+rVV10 by our DFT code, on a shifted 2×2×2 mesh, with the ions' part from the harmonic modes at Γ. One soft mode can dominate that part in a cell.", "known_error": "These weren't themselves checked against measurements. In 356 oxide cells both constants were a median 2% above those of a method in VASP, whose static constant erred by about 25% against measured oxides. That one was 1.6 to 1.8 times too high for five of nine films with much La or Zr, and only 0.4 to 0.6 of the four highest measured constants, those of Nb₂O₅, SrTa₂O₆, LaLuO₃ and a bismuth borate.", "electronic_dielectric_constant": 4.15, "static_dielectric_constant": 13.3, "mean_born_charges_e": {"Al": 3.06, "O": -2.06, "Sn": 4.12}}, "run_times": ["r²SCAN+rVV10 relaxation, perturbation theory with a field and Allen–Feldman sums in our DFT code (99 atoms): 699 s on 16 vCPUs (AMD EPYC)."]}